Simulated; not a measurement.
{"formula": "Y5Pd2Au", "space_group": "I4/mcm", "property": "Mössbauer parameters", "of": {"nucleus": "197Au"}, "method": {"name": "r²SCAN", "program": "dft", "known_error": "Those of linear gold(I) were 11 to 38% too small, and those of square-planar gold(III) up to 1.9 mm/s off, most of all where the measured one is near zero. These runs use the DFT code's usual PAW data, as the ground state did."}, "notes": ["The hyperfine field rests on the calculated magnetic order, leaves out its orbital and dipolar parts, which can be as large, and isn't given as a value. It has hardly been tested at this nucleus, and may be several times off.", "Spin–orbit coupling is left out, which can move the gradients at and beside Au. In our tests it moved some heavy elements' by next to nothing, and Bi's in Bi₂Se₃ by over half.", "The gradients are those of the magnetic state, whose order, uneven filling of the orbitals or slight distortion can give a site a gradient or an asymmetry that the structure's symmetry forbids.", "The line was fitted to shifts from −1.47 to +2.45 mm/s, so one outside that range may be further off."], "caution": "The crystal's structure or ground state is in some doubt; see the notes after the results.", "structure": {"cell": {"a": 7.736, "c": 13.31}, "sites": [["Y", "4c", 0, 0, 0], ["Y", "16l", 0.1624, 0.6624, 0.144], ["Pd", "8h", 0.3673, 0.8673, 0], ["Au", "4a", 0, 0, 0.25]], "relaxed_in": "r²SCAN", "starting_structure": "a calculated one from the Alexandria database"}, "values": {"sites": {"Au": {"isomer_shift_mm_per_s": null, "quadrupole_splitting_mm_per_s": 0.58, "Vzz_1e21_V_per_m2": 5.43, "asymmetry": 0, "Vzz_axis": "along c (towards a neighbouring Y)", "contact_hyperfine_field_T": null}}}, "ground_state": {"method": "r²SCAN", "program": "dft", "energy_above_hull_meV_per_atom": 37, "magnetic_order": "ferromagnetic", "kind_of_order_is_decided_in_this_method": false}, "notes_on_the_results": {"notes": ["The parameters are for atoms at rest. Velocities are for the γ ray of 77.3 keV. The splitting has the sign of eQVzz, for the ground level's tabulated quadrupole moment Q of +547 mb (Stone, IAEA, INDC(NDS)-0833, 2021).", "At Au the isomer shift comes out as +5.25 mm/s.", "At Au the calculation gives a contact hyperfine field of −7.1 T, counted as positive along the crystal's net spin moment.", "By Löwdin's projections in the DFT code, Au's d orbitals hold 9.57 electrons, and dxy + dx²−y² − (dxz + dyz)/2 − dz² is −0.01, with z along the axis of Vzz. These counts move charge from anions to cations, so they compare only between sites with like neighbours, and to about 0.03 electron. A positive imbalance makes Vzz more positive, but uneven p orbitals, which aren't counted, often outweigh it.", "The isomer shift is against a source in Pt, from the density at the nucleus by a straight line that is fitted to the measured shifts of 12 sites. It misses those by nearly a fifth of their range, so the shift isn't given as a value.", "The remaining notes are on the crystal's structure and ground state.", "The magnetic order is undecided, since the lowest states are too close to rank with confidence. DFT often gives a metal weak moments that the real one lacks, so this one's may not be real."]}, "run_times": {"this_property": ["r²SCAN single point with electric field gradients (16 atoms, 600 k-points, spin-polarised): 3.1 min on 16 vCPUs (Intel Xeon).", "r²SCAN single point with electric field gradients on a coarser k-mesh as a check (16 atoms, 245 k-points, spin-polarised): 5.4 min on 4 vCPUs (Intel Xeon).", "r²SCAN single point (16 atoms, 245 k-points, spin-polarised): 55 s on 16 vCPUs (AMD EPYC).", "Together these used 86 vCPU-minutes."]}}